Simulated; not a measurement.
{"formula": "Zn2Ti3O8", "space_group": "P4_332", "property": "vacancy", "of": {"defect": "O vacancy", "site": ["O", "8c", 0.3916, 0.3916, 0.3916], "charge": 0}, "method": {"name": "r²SCAN supercell, relaxed in a fixed cell", "program": "dft", "known_error": "In 25 pure metals the vacancy's energy was 0.3 eV from the measured one on average and up to 1.1 eV off, and O's in twelve oxides 0.8 eV and up to 1.9; no alloy or metallic compound was checked, and of magnetic compounds only two oxides, whose O vacancies were 0.3 and 0.9 eV too high."}, "notes": ["It is in a supercell of 104 atoms that repeats every 11.8 Å.", "In the compound the chemical potential of O is at most its element's, and wherever it is lower, the vacancy costs less by as much.", "Only the neutral defect was calculated, though in a crystal with a gap a charged one may cost less.", "An element's sites are numbered in the order in which the structure lists them.", "The remaining notes are on the crystal's structure and ground state.", "In a wide-gap oxide of Ti, V, Nb, Ta, Mo or W, the gap in r²SCAN is typically 0 to 15% below the measured edge of absorption, by our tests."], "caution": "The crystal's structure or ground state is in some doubt; see the notes after the results.", "structure": {"cell": {"a": 8.375}, "sites": [["Zn", "8c", 0.2565, 0.2565, 0.2565], ["Ti", "12d", 0.125, 0.3628, 0.8872], ["O", "8c", 0.3916, 0.3916, 0.3916], ["O", "24e", 0.1071, 0.1397, 0.3911]], "relaxed_in": "r²SCAN", "starting_structure": "a calculated one from the Open Quantum Materials Database"}, "values": {"formation_energy_with_its_atom_put_in_its_element_eV": 5.31, "the_same_with_no_atom_moved_eV": 5.76, "element_as": "O₂ molecules", "change_of_net_moment_muB": 0.0}, "ground_state": {"method": "r²SCAN", "program": "dft", "energy_above_hull_meV_per_atom": 0, "magnetic_order": "none"}, "notes_on_the_results": {"notes": ["Of the sites that DFT relaxed, the cheapest is O1.", "Relaxing moves the nearest atoms: 1 Zn by 0.48 Å inwards; 3 Ti by 0.08 Å outwards on average.", "The crystal's gap in r²SCAN is 3.13 eV, and the vacancy leaves 2.0 electrons in it, about 1.9 eV above the valence band.", "A learned potential (PET-OMat) gave DFT its first guesses, and found no other low minimum by pushing the atoms around this vacancy. From the undistorted crystal, DFT reached the same energy. Also relaxed: O2 from the undistorted crystal, 0.17 eV higher (its largest move is Zn's 0.52 Å, its shortest new contact is Ti–Zn at 3.00 Å and its highest filled level lies about 1.9 eV above the valence band); O2 from its first guess, 0.74 eV higher (its largest move is Zn's 0.59 Å, its shortest new contact is O–Zn at 2.63 Å and its highest filled level lies about 3.4 eV above the valence band).", "The remaining notes are on the crystal's structure and ground state.", "Learned potentials relaxed some other structures of this formula and put them higher, and DFT didn't calculate them, so one may still be lower."]}, "run_times": {"this_property": ["The learned potential PET-OMat, relaxations of a supercell with a vacancy (103 atoms, 2 defect positions): 63 s on 16 vCPUs (AMD EPYC).", "r²SCAN relaxation in a fixed cell, 6 runs (2×2×2 k-mesh): from 26 s (104 atoms, 5 steps) to 3.4 min (103 atoms, spin-polarised, 9 steps) on 16 vCPUs, summing to 8.5 min.", "r²SCAN single point, 11 runs (103 atoms): from 19 s (2×2×2 k-mesh) to 79 s (2×2×2 k-mesh, spin-polarised) on 16 vCPUs (AMD EPYC), summing to 9.0 min.", "r²SCAN single point, 2 runs (52 atoms): 30 s (16 k-points) and 31 s (32 k-points) on 4 vCPUs (AMD EPYC).", "Together these used 5.0 vCPU-hours.", "Its runs, timed or not, include those on the perfect crystal, but not any shared ones behind its element's energy."]}}